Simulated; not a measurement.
{"formula": "Mg4Al3", "space_group": "C2/m", "property": "orbital make-up of the electronic states", "method": {"name": "r²SCAN, with Löwdin's projections of the states", "program": "our DFT code", "known_error": "In our tests on 61 crystals, our DFT code and VASP agreed within 0.05 eV on a centre and 1 point on a share nine times in ten, but another choice of orbitals often changes a share by 10 to 60% of itself, and typically moves a centre by 0.1 eV, or by 0.3 for an early metal's d and 0.7 for a metal's p."}, "notes": ["Our DFT code projects the states on free atoms' orbitals, made orthogonal by Löwdin's method, and our own script averages over energy, so counts and shares are approximate.", "A shell's centre is the mean energy of the middle 80% of its filled states, over all its element's atoms, and its marks are the means around their 10% and 90% points. Its count includes its share of the bonds, so a formally empty shell has one too.", "Energies are from the Fermi level, and states are counted down to −17 eV. A shell may have gaps between its marks, so its centre is a mean and needn't be a level. Weight in a distant band can pull a mark far out, and the centre too.", "Densities of states are of both spins, and are converged to about 5%, except beside narrow peaks and in dips. Those at the Fermi level are averaged over about 0.1 eV, so beside a steep edge they take in its tail."], "caution": "Some of these results are doubtful; see the notes after them.", "structure": {"cell": {"a": 9.519, "b": 4.266, "c": 6.776, "beta": 97.91}, "sites": [["Mg", "4i", 0.2893, 0, 0.8507], ["Mg", "4i", 0.4278, 0, 0.29], ["Al", "2a", 0, 0, 0], ["Al", "4i", 0.1435, 0, 0.4274]], "relaxed_in": "r²SCAN", "starting_structure": "a calculated one from the Alexandria database"}, "values": {"filled_shells": {"Al 3p": {"electrons_per_atom": 2.9, "centre_eV": -3.07, "lower_mark_eV": -6.4, "upper_mark_eV": -0.7}}, "states_at_the_fermi_level_per_eV_per_atom": 0.39, "mean_states_per_eV_per_atom_in_ranges_from_the_fermi_level": {"−1.5 to 0 eV": 0.37, "−0.3 to 0 eV": 0.36, "0 to 0.3 eV": 0.39, "0 to 1.5 eV": 0.4}, "shares_at_the_fermi_level_percent": {"Al 3p": 51, "the rest": 49}, "states_at_the_fermi_level_per_eV_per_atom_of_its_element": {"Al 3p": 0.46}}, "ground_state": {"method": "r²SCAN", "program": "our DFT code", "energy_above_hull_meV_per_atom": 49, "magnetic_order": "none"}, "notes_on_the_results": {"notes": ["Within 1.5 eV of the Fermi level the density of states, per eV and atom and averaged over about 0.1 eV, is highest (0.43) at +0.50 eV. Within 1.5 eV of the Fermi level it is lowest (0.33) at −0.40 eV.", "The rest of the states lies in shells that aren't named, such as most elements' outer s, or in no orbital, as between the atoms. At the Fermi level it is so large that the named shells are a poor description. Most metals' empty p shells aren't projected on, so their neighbours' counts and shares take in part of that weight.", "The remaining notes are on the crystal's structure and ground state.", "Another structure of this formula, one from Alexandria in space group P6/mmm, lies 10 meV per atom below the crystal."]}, "run_times": {"this_property": ["Our DFT code, r²SCAN single point with density of states (7 atoms, 486 k-points, 2,890-point k-mesh for the density of states): 18 s on 16 vCPUs (Intel Xeon)."]}}